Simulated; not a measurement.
{"material": "Sr(001) on CaF₂(110) (fluorite structure)", "family": "metal films on oxides and halides", "design": {"metal": "Sr(001)", "substrate": "CaF2(110)"}, "interface": "Sr(001) on CaF₂(110) (fluorite structure)", "metal_structure": "fcc", "model": "A clean film on a clean face, at 0 K. It is strained to a common cell with at least six of its atoms to a layer, and never to a smaller one or a multiple of that, even where the two lattices match, so it usually meets the face at many different sites. The work of adhesion is the work to part them, or twice the metal's surface energy if that is less. The contact angle follows from it by the Young–Dupré equation.", "method": "r²SCAN+rVV10 with PAW at 450 eV, in the DFT code. The learned potential PET-MAD searched for the face's reconstruction and the film's placing, and DFT relaxed the lowest that it found, with the ceramic's lower half held and the film's outer layers rigid. There is no dipole correction. Each material's crystal and surface energy, and an insulator's band edges, were calculated once beforehand, and aren't among this design's timed runs.", "check_against_measurements": {"summary": "The work of adhesion was compared with published wetting, mostly read at second hand (Harding 1970, Ogino 1973, Li 1992, Gladkikh 2015, and others). Nearly all is of liquid drops, whose works were divided by 0.78, the median ratio of the liquids' measured tensions to the calculated surface energies. On 46 pairs, changes were 0.73 J/m² off, against 0.84 for predicting none, but changes of substrate alone were no better than predicting none, and Fe, Co and Ni on silica came out about 1 J/m² too low. So the least change is supported only for a change of metal. A single contact angle, fitted to all pairs, does better, at 0.60. Pairs that reacted in the laboratory were left out, though some are allowed here, such as Ti on MgO. The angle was not scored, and the height and the barrier are unchecked. Three pairs that were found later, on Y₂O₃ and BaTiO₃, were missed by 0.4 to 0.6 J/m², and leave those figures nearly as they are. Only 16 of the listed crystals were compared, so the rest are unchecked, as are films of Sb, Bi and compounds.", "properties": {"work of adhesion": {"bar": "missed, with an error in a change of 0.73 J/m² where at most 0.45 was allowed, and 73% of signs right where 80% were needed", "least_change_taken_as_resolved": "0.8 J/m²"}}, "failed": {"a work of adhesion's change between two substrates": "an error in a change of 0.68 J/m², against a bar of 0.45 and 0.60 for predicting no change"}}, "known_limit": "The work to part is the strained film's, while the metal's surface energy is the unstrained one. The contact angle, the cap on the work of adhesion and any interface energy therefore mix the two, and may be biased where the strain changes the film's area by over 5%, as it does in this cell. The size of that bias wasn't calculated.", "caution": "Some of these results are doubtful; see the notes after them.", "work_of_adhesion_J_per_m2": 0.62, "work_to_part_J_per_m2": 0.62, "work_to_part_before_sides_relax_J_per_m2": 0.85, "work_to_part_by_PET_MAD_J_per_m2": 0.75, "given_back_as_sides_relax_J_per_m2": {"film": 0.16, "ceramic": 0.07}, "contact_angle_degrees": 61, "metal_surface_energy_J_per_m2": 0.42, "ceramic_surface_energy_mean_of_both_faces_J_per_m2": 0.86, "first_layer_above_highest_ceramic_atom_angstrom": 2.13, "first_layer_to_nearest_ceramic_atom": {"Sr–F": {"least_angstrom": 2.45, "mean_angstrom": 2.59, "film_atoms": 6, "film_atoms_near_the_least": 6, "near_means_within_angstrom": 0.35}, "Sr–Ca": {"least_angstrom": 3.49, "mean_angstrom": 3.76, "film_atoms": 6, "film_atoms_near_the_least": 4, "near_means_within_angstrom": 0.35}}, "in_the_top_angstrom_of_a_cell_of_the_bare_face": "2 F and 1 Ca", "area_angstrom2": 103.7, "film_principal_strains": [-0.0017, -0.0588], "angle_as_laid_between_film_shortest_in_plane_bond_and_face_shortest_repeat_degrees": 25.2, "k_mesh": [3, 3, 1], "electron_barrier_with_HSE06_edges_eV": 1.64, "ceramic_HSE06_gap_on_its_mesh_eV": 9.53, "barrier_range_over_the_middle_atoms_eV": 0.53, "barrier_definition": "The bulk's HSE06 conduction edge, lined up on the electrostatic potential at the slab's middle atoms, less the slab's r²SCAN+rVV10 Fermi level. The range is the span of those atoms' line-ups. That span is between single sites of a thin, relaxed slab, and isn't the mean's error. In 173 test designs the innermost atoms alone moved the mean by at most about 0.25 eV.", "bulk_HSE06_and_r2SCAN_edges_seconds_on_16_CPUs": 4, "structure_relaxed_by_PET_MAD": {"cell_angstrom": [[-7.66, 5.416, 0.0], [-3.83, -10.832, 0.0], [0.0, 0.0, 30.944]], "elements": ["F", "F", "F", "F", "F", "F", "F", "F", "F", "F", "Ca", "Ca", "Ca", "Ca", "Ca", "F", "F", "F", "F", "F", "F", "F", "F", "F", "F", "Ca", "Ca", "Ca", "Ca", "Ca", "F", "F", "F", "F", "F", "F", "F", "F", "F", "F", "Ca", "Ca", "Ca", "Ca", "Ca", "F", "F", "F", "F", "F", "F", "F", "F", "F", "F", "Ca", "Ca", "Ca", "Ca", "Ca", "F", "F", "F", "F", "F", "F", "F", "F", "F", "F", "Ca", "Ca", "Ca", "Ca", "Ca", "Sr", "Sr", "Sr", "Sr", "Sr", "Sr", "Sr", "Sr", "Sr", "Sr", "Sr", "Sr", "Sr", "Sr", "Sr", "Sr", "Sr", "Sr", "Sr", "Sr", "Sr", "Sr", "Sr", "Sr"], "positions_angstrom": [[-5.745, -1.289, 5.501], [-9.575, -6.705, 5.501], [-1.915, -1.289, 5.501], [-5.745, -6.705, 5.501], [-9.575, -1.289, 5.501], [-5.745, -4.122, 5.5], [-5.745, 1.294, 5.5], [-1.915, -4.122, 5.5], [-1.915, 1.294, 5.5], [-9.575, -4.122, 5.5], [-7.66, -5.414, 5.657], [-7.66, 0.002, 5.657], [-3.83, -5.414, 5.657], [-3.83, 0.002, 5.657], [-3.83, -10.83, 5.657], [-7.66, -4.054, 7.443], [-7.66, 1.362, 7.443], [-3.83, -4.054, 7.443], [-3.83, 1.362, 7.443], [-3.83, -9.47, 7.443], [-7.66, -1.358, 7.443], [-7.66, 4.058, 7.443], [-3.83, -1.358, 7.443], [-7.66, -6.774, 7.443], [-3.83, -6.774, 7.443], [-5.745, -2.706, 7.361], [-5.745, 2.71, 7.361], [-1.915, -2.706, 7.361], [-5.745, -8.123, 7.361], [-9.574, -2.706, 7.361], [-5.745, -1.354, 9.341], [-5.745, 4.062, 9.341], [-1.915, -1.354, 9.341], [-5.745, -6.77, 9.341], [-9.574, -1.354, 9.341], [-5.745, -4.062, 9.341], [-5.745, 1.354, 9.341], [-1.915, -4.062, 9.341], [-1.915, 1.354, 9.341], [-9.574, -4.062, 9.341], [-7.66, -5.416, 9.342], [-7.66, 0.0, 9.342], [-3.83, -5.416, 9.342], [-3.83, 0.0, 9.342], [0.0, 0.0, 9.342], [-7.619, -4.038, 11.316], [-7.72, 1.39, 11.253], [-3.853, -4.049, 11.335], [-3.797, 1.355, 11.274], [-3.824, -9.459, 11.317], [-7.574, -1.347, 11.374], [-7.636, 4.066, 11.375], [-3.91, -1.364, 11.404], [-7.702, -6.765, 11.347], [-3.818, -6.764, 11.324], [-5.742, -2.734, 11.144], [-5.744, 2.687, 11.191], [-1.929, -2.684, 11.227], [-5.745, -8.117, 11.2], [-9.568, -2.696, 11.214], [-5.814, -1.01, 13.986], [-9.552, -6.588, 13.668], [-1.925, -1.307, 13.424], [-5.751, -6.773, 13.318], [-9.532, -1.29, 13.327], [-5.712, -4.102, 13.58], [-5.755, 1.399, 13.12], [-1.93, -4.0, 13.381], [-1.945, 1.354, 13.304], [-9.547, -3.979, 13.304], [-7.643, -5.378, 13.13], [-7.673, 0.122, 13.088], [-3.809, -5.422, 13.152], [-3.88, 0.063, 13.142], [-3.821, -10.786, 13.155], [-1.823, -2.635, 15.551], [-6.031, -0.115, 16.263], [-5.689, -4.1, 16.146], [-1.881, -8.044, 15.419], [-9.424, -6.718, 16.144], [-2.03, 2.615, 15.372], [-0.426, 0.526, 18.884], [-6.585, 2.114, 19.466], [-4.133, -1.516, 19.356], [-2.59, -5.314, 18.93], [-8.067, -3.25, 19.286], [-6.52, -6.963, 19.279], [-1.554, -2.399, 22.411], [-7.298, -0.593, 22.411], [-5.384, -4.204, 22.411], [-3.469, -7.815, 22.411], [-9.213, -6.009, 22.411], [-3.469, 1.212, 22.411], [-0.596, 0.309, 25.444], [-6.341, 2.115, 25.444], [-4.426, -1.496, 25.444], [-2.511, -5.107, 25.444], [-8.256, -3.301, 25.444], [-6.341, -6.912, 25.444]]}, "structure_relaxed_by_DFT": {"cell_angstrom": [[-7.66, 5.416, 0.0], [-3.83, -10.832, 0.0], [0.0, 0.0, 30.944]], "elements": ["F", "F", "F", "F", "F", "F", "F", "F", "F", "F", "Ca", "Ca", "Ca", "Ca", "Ca", "F", "F", "F", "F", "F", "F", "F", "F", "F", "F", "Ca", "Ca", "Ca", "Ca", "Ca", "F", "F", "F", "F", "F", "F", "F", "F", "F", "F", "Ca", "Ca", "Ca", "Ca", "Ca", "F", "F", "F", "F", "F", "F", "F", "F", "F", "F", "Ca", "Ca", "Ca", "Ca", "Ca", "F", "F", "F", "F", "F", "F", "F", "F", "F", "F", "Ca", "Ca", "Ca", "Ca", "Ca", "Sr", "Sr", "Sr", "Sr", "Sr", "Sr", "Sr", "Sr", "Sr", "Sr", "Sr", "Sr", "Sr", "Sr", "Sr", "Sr", "Sr", "Sr", "Sr", "Sr", "Sr", "Sr", "Sr", "Sr"], "positions_angstrom": [[-5.745, -1.289, 5.501], [-9.575, -6.705, 5.501], [-1.915, -1.289, 5.501], [-5.745, -6.705, 5.501], [-9.575, -1.289, 5.501], [-5.745, -4.122, 5.5], [-5.745, 1.294, 5.5], [-1.915, -4.122, 5.5], [-1.915, 1.294, 5.5], [-9.575, -4.122, 5.5], [-7.66, -5.414, 5.657], [-7.66, 0.002, 5.657], [-3.83, -5.414, 5.657], [-3.83, 0.002, 5.657], [-3.83, -10.83, 5.657], [-7.66, -4.054, 7.443], [-7.66, 1.362, 7.443], [-3.83, -4.054, 7.443], [-3.83, 1.362, 7.443], [-3.83, -9.47, 7.443], [-7.66, -1.358, 7.443], [-7.66, 4.058, 7.443], [-3.83, -1.358, 7.443], [-7.66, -6.774, 7.443], [-3.83, -6.774, 7.443], [-5.745, -2.706, 7.361], [-5.745, 2.71, 7.361], [-1.915, -2.706, 7.361], [-5.745, -8.123, 7.361], [-9.574, -2.706, 7.361], [-5.745, -1.354, 9.341], [-5.745, 4.062, 9.341], [-1.915, -1.354, 9.341], [-5.745, -6.77, 9.341], [-9.574, -1.354, 9.341], [-5.745, -4.062, 9.341], [-5.745, 1.354, 9.341], [-1.915, -4.062, 9.341], [-1.915, 1.354, 9.341], [-9.574, -4.062, 9.341], [-7.66, -5.416, 9.342], [-7.66, 0.0, 9.342], [-3.83, -5.416, 9.342], [-3.83, 0.0, 9.342], [0.0, 0.0, 9.342], [-7.635, -4.046, 11.247], [-7.712, 1.397, 11.198], [-3.837, -4.055, 11.258], [-3.804, 1.367, 11.213], [-3.82, -9.462, 11.245], [-7.607, -1.343, 11.273], [-7.654, 4.08, 11.276], [-3.89, -1.353, 11.293], [-7.67, -6.765, 11.256], [-3.817, -6.767, 11.243], [-5.744, -2.729, 11.326], [-5.747, 2.722, 11.28], [-1.933, -2.679, 11.276], [-5.739, -8.12, 11.249], [-9.563, -2.702, 11.256], [-5.812, -1.194, 13.531], [-9.564, -6.667, 13.33], [-1.933, -1.329, 13.218], [-5.726, -6.801, 13.193], [-9.538, -1.318, 13.157], [-5.709, -4.122, 13.28], [-5.761, 1.325, 13.028], [-1.935, -4.004, 13.207], [-1.938, 1.336, 13.149], [-9.542, -4.018, 13.173], [-7.63, -5.41, 13.088], [-7.688, 0.098, 13.053], [-3.793, -5.433, 13.115], [-3.871, 0.038, 13.097], [-3.834, -10.8, 13.122], [-1.86, -2.636, 15.409], [-5.959, -0.377, 16.045], [-5.688, -4.248, 16.041], [-1.903, -8.055, 15.302], [-9.444, -6.908, 15.899], [-1.938, 2.508, 15.295], [-0.321, 0.462, 18.646], [-6.684, 1.945, 19.229], [-4.004, -1.548, 19.12], [-2.714, -5.455, 18.585], [-7.975, -3.23, 19.109], [-6.63, -7.073, 19.101], [-1.548, -2.45, 22.187], [-7.292, -0.645, 22.187], [-5.377, -4.256, 22.187], [-3.462, -7.866, 22.187], [-9.207, -6.061, 22.187], [-3.462, 1.161, 22.187], [-0.59, 0.258, 25.22], [-6.335, 2.063, 25.22], [-4.42, -1.547, 25.22], [-2.505, -5.158, 25.22], [-8.25, -3.353, 25.22], [-6.335, -6.964, 25.22]]}, "notes_on_the_results": {"warnings": ["The first layer's atoms have moved sideways against one another by 1.1 Å in rms, so that layer has turned or rearranged under the rest of the film, and the results are for that structure. In PET-MAD this placing takes 0.75 J/m² to part, against a median of 0.74 for all 16.", "The ceramic's top, from which the height is taken, is at its highest F, and 0.35 Å above the bare face's. Of the atoms in its outer 1 Å, 2 of 10 F have risen by 0.15 to 0.35 Å and 1 of 10 F has sunk by 0.15 Å. The rest have kept their heights within 0.1 Å."]}, "run_times": ["search of a film's placings with PET-MAD (99 atoms): 122 s on 16 vCPUs (AMD EPYC).", "r²SCAN+rVV10 relaxation of a slab, 5 runs (24 to 99 atoms): 28 to 889 s each on 16 vCPUs (AMD EPYC, Intel Xeon).", "r²SCAN+rVV10 levels of a slab (99 atoms): 55 s on 16 vCPUs (AMD EPYC)."]}